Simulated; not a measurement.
{"formula": "AgPd3S4", "space_group": "P4_2/m", "property": "optical response and colour of a metal", "method": {"name": "r²SCAN", "program": "dft", "known_error": "In our tests on 21 metals, its reflectance near 633 nm missed the measured one by 4 percentage points in the median, but by 19 to 28 in copper, TiN and AuAl₂, and in an earlier test by 38 in VN."}, "notes": ["The spectrum is that of independent particles, without local fields or spin–orbit coupling. The free electrons' damping isn't calculated, but taken as 0.1 eV. The transitions between bands are smeared by 0.1 eV, and their lifetimes, which would smooth peaks and dips, are left out.", "A reflectance is a flat surface's at normal incidence, and the colour is that of its mirror reflection in daylight. They and ε are means over polarisations. The film is free-standing and has that mean ε, and the sunlight is AM1.5G. The sphere is far smaller than the wavelength, and a value for a range is a mean over photon energy.", "The lowest plasmon is taken as the first energy at which ε₁ rises through zero with an ε₂ under 2, or under 5 if that zero is sharp. The strongest peak of energy loss can lie far higher. Over 8 eV ε₁ often grazes zero, so the plasmon can be many eV wide, and another zero could have counted. Its energy hasn't been tested against measurement.", "The remaining notes are on the crystal's structure and ground state.", "r²SCAN puts Cu's and Ag's filled d levels too high, so such a compound's gap is typically 0.6 to 1.1 eV too narrow, and can close."], "structure": {"cell": {"a": 6.662, "c": 6.599}, "sites": [["Ag", "2e", 0, 0, 0.25], ["Pd", "2c", 0, 0.5, 0], ["Pd", "4j", 0.4576, 0.2728, 0], ["S", "8k", 0.1957, 0.3245, 0.2328]], "relaxed_in": "r²SCAN", "starting_structure": "a calculated one, made by putting other elements into a structure from the Materials Project or the Crystallography Open Database and relaxing it with the learned potential PET-OMat"}, "values": {"unscreened_plasma_energy_of_free_electrons_eV": 1.57, "least_unscreened_plasma_energy_over_polarisations_eV": 1.45, "polarisation_of_plasmon_and_onset": "across c", "lowest_plasmon_eV": 19.61, "interband_onset_eV": null, "reflectance_percent": {"450 nm": 43, "550 nm": 41, "633 nm": 41, "650 nm": 40}, "permittivity_at_633_nm": {"ε1": 11, "ε2": 13}, "interband_ε2": {"0.5 eV": 11, "0.75 eV": 16, "1 eV": 13, "1.25 eV": 11, "1.5 eV": 11, "2 eV": 13, "3 eV": 14, "5 eV": 7.5}, "colour_CIELAB": {"L*": 70, "a*": 2, "b*": -1, "C*": 2}, "sunlight_absorbed_by_an_opaque_piece_percent": 59, "daylight_through_a_10_nm_film_percent": 32, "width_of_hyperbolic_range_eV": 0.0, "absorption_of_a_small_sphere_in_water_um2_per_um3": {"400 to 700 nm": 13, "700 to 1350 nm": 4.8}, "mean_interband_ε2_from_800_to_2500_nm": 12}, "ground_state": {"method": "r²SCAN", "program": "dft", "energy_above_hull_meV_per_atom": 23, "magnetic_order": "none"}, "notes_on_the_results": {"notes": ["The free electrons' plasma energy is 1.57 eV (1.6 across c and 1.4 along c). The plasmon is given for light polarised across c, where the crystal conducts best. That polarisation's ε₁ first rises through zero at 0.34 eV, but with an ε₂ of 20 that is too damped to count as a plasmon. The lowest zero that is sharp, or has little loss, is the plasmon at 19.61 eV.", "Up to 8 eV, the mean ε₂ of the transitions between bands has local peaks of 16 at 0.8 eV and 16 at 2.9 eV. For light polarised across c, the ε₂ of the transitions between bands is already over 1 at 0.3 eV, the lowest energy that is looked at, so no onset is given. A clear window, in which it stays under 1 just above the plasmon, is looked for only where the plasmon lies under 5 eV.", "At 633 nm, depending on the polarisation, it reflects 40% across c and 43% along c, a contrast of 3 points.", "The absorption of a small sphere of it in water has no strong, clear peak between 0.5 and 5 eV, but rises to 51 μm² per μm³ by 5 eV. The sphere's plasmon needs ε₁ near −3.5 and a small ε₂.", "From 4.89 eV to 5.82 eV, ε₁ is negative for one polarisation and positive for another, and that is the widest of several such stretches. But to count as hyperbolic it has to be larger in size than ε₂ in both, and no such range is 0.05 eV wide. Within that stretch it comes nearest at 5.14 eV, where ε is 1.2 + 7.2i across c and −1.2 + 7.4i along c."]}, "run_times": {"this_property": ["r²SCAN single point with independent-particle optics (16 atoms, 200 k-points, 100-point k-mesh for the optics, 214 bands, k·p interpolation between the k-points): 1.7 min on 4 vCPUs (AMD EPYC)."]}}